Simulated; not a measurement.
{"formula": "Cu2SiS3", "space_group": "Imm2", "property": "Pockels effect", "method": {"name": "r²SCAN perturbation theory for χ⁽²⁾, the Raman tensors, the Born charges and the vibrations at Γ, in a clamped cell at 0 K and at low optical frequency", "program": "The DFT code, with our own scripts for combining those by Veithen, Gonze and Ghosez's formula", "known_error": "The error of these figures isn't known, since our tests against measurement counted no such run."}, "notes": ["Copper's filled 3d levels lie too high in r²SCAN, which often makes the gap far too narrow, so the electrons' response may be several times too large.", "The remaining notes are on the crystal's structure and ground state.", "r²SCAN puts Cu's and Ag's filled d levels too high, so such a compound's gap is typically 0.6 to 1.1 eV too narrow, and can close."], "caution": "Some of these results are doubtful; see the notes after them.", "structure": {"cell": {"a": 3.634, "b": 10.918, "c": 5.274}, "sites": [["Cu", "4d", 0, 0.3368, 0], ["Si", "2a", 0, 0, 0.032], ["S", "2b", 0, 0.5, 0.2756], ["S", "4d", 0, 0.1629, 0.242]], "relaxed_in": "r²SCAN", "starting_structure": "a calculated one from the Open Quantum Materials Database"}, "values": {"largest_r_pm_per_V": null, "largest_n3r_pm_per_V": null, "largest_n3r_over_the_permittivity_along_the_field_pm_per_V": null}, "ground_state": {"method": "r²SCAN", "program": "dft", "energy_above_hull_meV_per_atom": 17, "magnetic_order": "none"}, "notes_on_the_results": {"notes": ["This run failed a check, so its figures are only in these notes, as calculated, and aren't given as values. In r²SCAN the least direct gap is only 0.45 eV, under our limit of 0.7 eV, below which a response of third order depends strongly on the gap, and may not be converged.", "The electrons' response keeps r²SCAN's own gap, which is about 0.4 eV on its k-mesh, though a mesh can miss the band edges. The cell is clamped, as above its acoustic resonances, so the part that a piezoelectric strain adds is left out.", "r in pm/V, with its electrons' and its ions' parts in brackets, and x, y and z along a, b and c: r₅₁ = −15.6 (−13.6, −2.05), r₁₃ = −9.72 (−13.3, +3.55), r₄₂ = −8.56 (−7.35, −1.21), r₂₃ = −6.58 (−7.35, +0.77), r₃₃ = −4.99 (−6.11, +1.11), and symmetry gives the rest.", "The largest coefficient for any polarisation of the light and direction of the field is 17.3 pm/V, for light polarised at θ = 47° from z and φ = 0° from x, and a field at θ = 64° from z and φ = 0° from x. The clamped permittivity along that field is 12.3.", "Of that coefficient, taken as positive, the electrons give +16.5 pm/V and the ions +0.79. The ions' largest parts come from the vibrations at 314 cm⁻¹ (+2.92 pm/V, with its kinetic energy 52% on S and 48% on Si), 271 cm⁻¹ (−1.11 pm/V, with 74% on S and 21% on Cu) and 511 cm⁻¹ (−0.77 pm/V, with 56% on Si and 44% on S).", "The electrons' refractive index n at low frequency is 2.914 for light polarised along a, 2.883 along b and 2.882 along c. A field E changes the refractive index n by −n³rE/2.", "The product n³r reaches 422 pm/V, for about the same light and field as r.", "The ratio of n³r to the clamped permittivity along the field reaches 36.1 pm/V, for light polarised at θ = 50° from z and φ = 0° from x, and a field at θ = 44° from z and φ = 0° from x. There n is 2.900, the clamped permittivity is 11.0, and r is 16.3 pm/V, of which the electrons give +16.7 pm/V and the ions −0.43. The ions' largest parts come from the vibrations at 314 cm⁻¹ (+2.22 pm/V, with its kinetic energy 52% on S and 48% on Si) and 511 cm⁻¹ (−1.34 pm/V, with 56% on Si and 44% on S).", "The remaining notes are on the crystal's structure and ground state.", "Another structure of this formula, one from the Materials Project in space group Cc, lies 11 meV per atom below the crystal."]}, "run_times": {"this_property": ["r²SCAN DFPT Raman tensors and χ⁽²⁾ with their ground state (6 atoms, 7×7×7 k-mesh, 11×11×11 k-mesh for the density and further k-points of its own for the field's response): 6.7 min on 16 vCPUs (Intel Xeon).", "r²SCAN DFPT Γ-point phonons, permittivity and Born charges with their ground state (6 atoms, 360 k-points, further k-points of its own for the field's response): 25 s on 16 vCPUs (AMD EPYC).", "Together these used 1.9 vCPU-hours."]}}